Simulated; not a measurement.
{"material": "amorphous Si₅₅K₃₀B₁₅ oxide", "nominal_atomic_percent": {"B": 6.06, "K": 12.12, "O": 59.6, "Si": 22.22}, "how_its_cells_were_made": "The learned potential PET-MAD-S 1.6 cooled 6 melts of about 99 atoms (starting temperature 4200 to 4500 K) at 120 K/ps, with its pressure corrected to DFT's, to 45% of their starting temperature, and then to 300 K in a few ps. VASP, in r²SCAN+rVV10 without spin, then relaxed each glass's atoms and volume at 0 K. Springs kept the hot anions from pairing. So fast a quench leaves more disorder than a real glass has, and the composition may really crystallise or unmix.", "cell": "Number 5 of 6. One cell's values scatter about the glass's.", "atoms_in_the_cell": {"B": 6, "K": 12, "O": 59, "Si": 22}, "structure": {"method": "A learned potential's quench, last relaxed in r²SCAN+rVV10 by our DFT code.", "cubic_cell_side_angstrom": 11.774, "positions_angstrom": {"B": [[3.44, 0.8, 11.18], [11.35, 3.87, 4.55], [8.6, 1.66, 5.21], [5.52, 2.59, 6.73], [6.22, 5.58, 2.08], [1.25, 8.93, 8.44]], "K": [[6.69, 2.16, 1.2], [10.74, 7.33, 3.93], [7.98, 6.38, 10.83], [11.13, 11.67, 7.5], [4.52, 6.67, 8.87], [7.02, 10.05, 1.91], [4.09, 11.0, 3.07], [0.79, 7.0, 10.83], [7.4, 9.64, 5.47], [4.2, 4.78, 5.02], [10.55, 0.54, 11.58], [4.43, 10.53, 7.65]], "O": [[1.36, 2.65, 1.87], [11.52, 4.23, 3.22], [0.57, 10.18, 11.7], [3.51, 4.52, 7.5], [0.99, 5.14, 7.03], [2.17, 9.72, 4.48], [10.82, 3.36, 0.75], [9.12, 7.88, 9.08], [0.39, 0.1, 4.29], [7.51, 0.99, 5.59], [5.37, 11.23, 5.39], [11.66, 9.57, 5.05], [9.77, 0.92, 5.05], [0.57, 0.11, 9.69], [11.09, 3.21, 9.95], [8.33, 10.28, 9.65], [8.29, 3.36, 8.32], [6.46, 2.57, 10.1], [1.98, 9.49, 9.54], [8.61, 1.11, 9.65], [1.52, 2.44, 11.03], [7.46, 6.01, 1.65], [6.17, 3.78, 6.82], [3.82, 6.76, 0.0], [4.05, 1.37, 10.1], [2.06, 8.45, 1.14], [5.33, 4.89, 1.31], [10.44, 5.6, 11.13], [1.52, 7.46, 8.3], [6.2, 0.03, 9.53], [3.32, 6.38, 2.28], [3.47, 1.54, 0.6], [1.62, 4.66, 9.57], [6.08, 5.92, 3.42], [8.05, 8.01, 3.5], [6.65, 8.89, 8.02], [11.56, 9.09, 8.67], [10.92, 7.11, 7.12], [1.39, 2.75, 8.2], [9.29, 9.4, 7.29], [1.32, 7.41, 5.69], [8.27, 5.22, 6.52], [4.7, 8.77, 1.74], [8.65, 5.44, 3.93], [6.77, 5.55, 8.78], [1.64, 9.59, 7.16], [8.63, 3.01, 4.96], [10.81, 1.74, 2.72], [8.75, 3.46, 10.97], [1.68, 10.95, 2.32], [2.96, 4.21, 0.57], [11.74, 9.4, 2.53], [10.62, 4.68, 5.37], [6.16, 0.91, 3.28], [0.0, 2.63, 4.96], [5.25, 1.78, 7.82], [7.7, 11.71, 0.06], [5.17, 2.16, 5.48], [2.82, 11.37, 11.12]], "Si": [[1.3, 9.05, 5.69], [8.99, 4.57, 5.26], [3.83, 5.47, 1.02], [1.44, 10.79, 10.39], [2.05, 4.29, 7.97], [10.29, 4.06, 11.12], [5.99, 0.81, 4.85], [8.11, 9.12, 8.52], [11.58, 3.04, 2.1], [0.77, 10.37, 3.72], [7.66, 6.53, 3.26], [5.48, 1.48, 9.37], [7.68, 11.62, 10.26], [3.55, 7.81, 1.36], [0.91, 3.16, 9.71], [7.31, 4.57, 7.71], [11.14, 1.3, 4.26], [10.31, 8.32, 8.03], [0.75, 6.72, 7.07], [1.11, 9.76, 1.38], [8.07, 2.65, 9.74], [2.35, 2.71, 0.6]]}}, "density": {"method": "The volume that VASP's r²SCAN+rVV10 gave after the learned potential's quench.", "known_error": "It was 4% from the measured density (root mean square) in 45 oxide glasses and dense films.", "g_per_cm3": 2.13}, "thermal_conductivity": {"method": "Calculated by the harmonic theory of Allen and Feldman, in r²SCAN+rVV10 without spin, by our plane-wave PAW DFT code. That relaxed the cell's atoms again at its volume, to 0.003 eV/Å, and found its force constants by perturbation theory, at 500 eV and Γ. They were interpolated to 4×4×4 wavevectors, with the long-ranged forces of the Born charges. A mode's diffusivity sums its couplings to the others by the heat flux, and we gave that sum's delta function a Gaussian's standard deviation of 1.4 meV, which is four spacings of the lower half of the modes. The modes have Bose–Einstein statistics, and the structure is frozen at every temperature. Anharmonicity, the long free paths of sound waves, any electrons' heat and a film's interfaces are left out.", "known_error": "It usually reads low, and it failed its check on films. For about 55 bulk oxide glasses at room temperature, it gave a median 0.8 of the measured value, and 0.65 to 1.1 for eight in ten. About a quarter of those were measured as diffusivities, which we multiplied by our own heat capacities. For 19 oxide and nitride films the median was 0.8 too, but that range was 0.5 to 1.6, and it predicted the changes between one laboratory's films no better than assuming none. In–Zn and In–Ga–Zn oxides read 0.45 to 0.75, and no oxide of Hf or Zr could be checked. Other temperatures are nearly unchecked, and the cold values can be much lower still, as Si₃N₄'s was at 100 K.", "cautions": ["Some of these results are doubtful; see the notes after them."], "at_300_k_w_per_m_k": 0.515, "along_x_y_and_z_at_300_k_w_per_m_k": [0.472, 0.513, 0.559], "by_temperature_w_per_m_k": {"100 K": 0.308, "150 K": 0.388, "200 K": 0.443, "250 K": 0.484, "300 K": 0.515, "400 K": 0.558, "500 K": 0.585, "600 K": 0.603}, "notes_on_the_results": {"cautions": ["In this cell, some interpolated modes away from Γ are imaginary, and are left out.", "It had an imaginary mode of 5.1 cm⁻¹ at Γ, and was pushed along that and relaxed again."]}}, "dielectric_response": {"method": "Perturbation theory in r²SCAN+rVV10 by our DFT code, on a shifted 2×2×2 mesh, with the ions' part from the harmonic modes at Γ. One soft mode can dominate that part in a cell.", "known_error": "These weren't themselves checked against measurements. In 356 oxide cells both constants were a median 2% above those of a method in VASP, whose static constant erred by about 25% against measured oxides. That one was 1.6 to 1.8 times too high for five of nine films with much La or Zr, and only 0.4 to 0.6 of the four highest measured constants, those of Nb₂O₅, SrTa₂O₆, LaLuO₃ and a bismuth borate.", "electronic_dielectric_constant": 2.11, "static_dielectric_constant": 5.31, "mean_born_charges_e": {"B": 2.14, "K": 1.16, "O": -1.53, "Si": 2.89}}, "run_times": ["r²SCAN+rVV10 relaxation, perturbation theory with a field and Allen–Feldman sums in our DFT code (99 atoms): 1,086 s on 16 vCPUs (AMD EPYC)."]}